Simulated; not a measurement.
{"formula": "KNa2VBr6", "space_group": "R3", "property": "band gap", "method": {"name": "HSE06, without phonons or spin–orbit coupling", "program": "dft", "known_error": "In our tests on 44 magnetic insulators of 3d metals, HSE06 missed the measured gap, mostly an edge of absorption, by 0.7 eV on average, and was usually too wide."}, "notes": ["The least direct gap is taken within one spin.", "HSE06's band edges were sought on its k-mesh, at points where the ground state's bands lie at or near their edges, and where its own levels pointed to a narrower gap. So a place that symmetry doesn't fix is usually taken from those bands, and is only rough.", "Excitations within a partly filled d shell can absorb light far below this gap.", "Coordinates of k are in the reciprocal axes of the conventional cell.", "The remaining notes are on the crystal's structure and ground state.", "r²SCAN+U+rVV10 can choose the wrong magnetic order, or give one to a crystal that really has none."], "caution": "The crystal's structure or ground state is in some doubt; see the notes after the results.", "values": {"band_gap_eV": 2.74, "gap_type": "indirect", "valence_top_at": "near k = (0.5, 0.02, 0.1)", "conduction_bottom_at": "Γ", "least_direct_gap_eV": 2.86, "least_direct_gap_at": "zone-boundary point k = (0.5, 0, 0.5)", "sizes_of_the_largest_moments_within_atomic_spheres_μB": {"V": 1.86}}, "structure": {"cell": {"a": 7.25, "c": 19.616}, "sites": [["K", "3a", 0, 0, 0], ["Na", "3a", 0, 0, 0.189], ["Na", "3a", 0, 0, 0.7041], ["V", "3a", 0, 0, 0.5119], ["Br", "9b", 0.0398, 0.3691, 0.1064], ["Br", "9b", 0.0628, 0.6887, 0.2575]], "relaxed_in": "r²SCAN+U+rVV10 (U = 1 eV on V)", "starting_structure": "a calculated one from the Alexandria database"}, "ground_state": {"method": "r²SCAN+U+rVV10", "program": "dft", "energy_above_hull_meV_per_atom": 49, "band_gap_eV": 1.44, "magnetic_order": "ferromagnetic", "kind_of_order_is_decided_in_this_method": false}, "notes_on_the_results": {"notes": ["Both edges belong to the majority spin.", "The remaining notes are on the crystal's structure and ground state.", "The magnetic order is undecided, since the lowest states are too close to rank with confidence. The spins lie 7.3 Å or more apart and hardly couple, so they would be paramagnetic at all but the lowest temperatures.", "The gap depends on the order: in r²SCAN+U+rVV10 and on the same k-points, another state, with opposed spins and no net moment, has a gap that is 0.11 eV wider."]}, "run_times": {"this_property": ["HSE06 single point with band energies (10 atoms, 3×3×3 k-mesh, bands at 4 k-points, spin-polarised): 63 s on 16 vCPUs (Intel Xeon)."]}}